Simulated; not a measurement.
{"film": "amorphous Ga–Zn oxide (Ga:Zn = 1:5)", "defect": "one H in an oxygen vacancy", "method": "Plane-wave PAW DFT in VASP 6.6.1, with the potentials In_d, Ga_d_GW, Zn, O and H, at 450 eV, in a periodic amorphous cell of about 72 metal atoms, made self-consistent at the one k-point (¼, ¼, ¼). Each run begins with a rough one in PBEsol, which in a charged cell gives a BRMIX warning, as it starts from neutral atoms. Every run is a single point at a structure that r²SCAN relaxed in our DFT code, in a cell that a learned potential had quenched. A defect's structure is a minimum from a search about one site. It needn't be the lowest there, nor its charge the stable one. The cell has one defect for about 100 O, and a uniform background cancels any charge. Its O are matched to the perfect film's by the least movement, which also names any vacant site, and a distance from the defect is from the nearest of that site and its H. r²SCAN and LAK are meta-GGAs, and HSE06 is a screened hybrid. A quadrupole coupling, as NMR sees it, is C_Q = eQV_zz/h, where V_zz is the largest principal value in size of the electric field gradient at the nucleus, with the atoms at rest and no spin. η is that tensor's asymmetry, from 0 to 1, and near 1 the sign of C_Q means little. Q is 2.85783 for ²H, −25.58 for ¹⁷O, 772 for ¹¹⁵In, 107 for ⁷¹Ga and 122 for ⁶⁷Zn, in mb (Pyykkö, Mol. Phys. 116, 1328, 2018), the last good to 8%. The cores are frozen, so their polarisation is left out. The atoms described are any H, any hydroxyl's O, the nearest metal to any H on metal and, where electrons are trapped, the nearby metal or pair of metals whose spheres gain most s electrons in r²SCAN. Beside an H, those must also match the metals that hold the electrons in our DFT code. If that leaves no O or no metal, the most changed one is added, which is that within 4 Å whose 1s level the defect moves most, up or down. In, Ga and Zn count as bonded to O within 2.65, 2.35 and 2.5 Å, and to H within 2.45, 2.2 and 2.25, and H to O within 1.3.", "film's_making": "The film is modelled by 7 cubic, periodic and stoichiometric cells of 150 atoms, with no surface and no hydrogen of their own. A learned potential cooled each from a melt, at 30 K/ps from 1,900 to 700 K, at no pressure. Most compositions were cooled more slowly, but those like this one then tend to crystallise. 1 more of this film's cells was dropped for beginning to crystallise. r²SCAN relaxed the cells to zero pressure, though a cube keeps a shear stress of about 1 GPa, and aged them: it put a vacancy (neutral, and +2) or a proton at each O, or a hydride beside each metal atom, relaxed, undid that and relaxed again, and kept any form that was over 0.04 eV lower with no O–O or metal–metal bond. A wider search can still find lower ones. A sputtered or ALD film isn't made so, and its structure may differ.", "known_errors": "Against PySCF's r²SCAN with all electrons in 11 small molecules, the gradients at In, Ga and Zn were on average 10 to 12% too small with the usual potentials, and 2 to 4% with semicore ones, which free the next s and p shells. With either they were about 4% too small at O, and 3% too large at H. In four cells of amorphous InGaZnO₄, semicore potentials raised In's by 10%, Ga's by 9% and Zn's by 4%. No value here is corrected for that. In five defects' cells with the usual potentials, a cutoff of 600 eV or four k-points moved an element's in r²SCAN by under 1% on average. No larger cell was tried, and no second code has repeated a film.", "lab_check": "Against seven measured couplings of Zn, Ga and O in crystalline oxides and hydroxides, r²SCAN's median miss was 20%, which misses our bar of 15%, LAK's 20% and HSE06's 18%. r²SCAN's were 20 to 26% too small at three Ga, 43% at the one Zn, and up to 17% too large at three O. With semicore potentials, which we tried afterwards, its median miss was 18%. We found none at In or H, or in a film.", "series": "Quadrupole couplings: single H atoms in oxygen vacancies in amorphous Ga–Zn oxide (Ga:Zn = 1:5)", "cell": {"name": "cell 1, site 130", "atoms_with_no_defect": "Ga12 Zn60 O78", "side_Å": 12.43, "film's_density_g/cm³": 5.27}, "charge": "−1", "hydrogen_is": "H on metal", "metals_about_the_vacant_site_in_the_perfect_film": "GaZn3", "atoms_within_4_Å_of_the_defect_or_described_below,_by_their_numbers_in_this_cell,_xyz_in_Å": "the vacant site: -0.79 0.47 -0.24; H 149: 0.00 0.00 0.00; Zn 41: -0.61 1.90 -0.20; Zn 31: 0.44 -0.47 -1.53; Zn 17: -1.03 -0.78 1.22; Ga 7: -2.92 1.25 -0.26; O 87: -2.83 -0.17 1.05; O 116: 2.43 -0.50 -1.21; O 135: 0.07 -0.14 2.78; O 101: -3.01 0.13 -1.93; O 136: 0.69 2.56 1.09; O 72: -0.18 -2.21 -1.84; O 91: 0.83 2.74 -1.48; O 78: -1.15 -2.76 1.01; O 137: -0.03 0.19 -3.32; Zn 63: -1.87 0.76 -3.30; O 97: 1.66 -2.46 1.41; Zn 71: 2.52 1.47 -1.55; Zn 70: 0.46 1.77 2.77; Zn 59: 1.91 -0.95 2.55; Zn 23: 2.76 -2.17 -0.16; Ga 9: -0.99 -3.38 -0.73; O 123: -3.51 3.19 0.18; Ga 5: 0.24 -3.39 2.09; Ga 4: 1.63 3.65 0.05; Zn 29: -4.24 -1.37 0.58; Zn 37: -3.15 -1.89 -2.45", "about_this_form": ["A wider search in r²SCAN has since found a lower form at this site and charge.", "In r²SCAN this form's highest filled level lies over the conduction edge or within 0.3 eV of it, so in a larger cell the band may take its electrons.", "Its H is bonded as at charge +1, and metals nearby trap the two further electrons. Except in Ga-rich films with no In, such forms nearly always lie over their site's form at +1 in HSE06, even with the Fermi level at the conduction edge."], "nuclei": [{"nucleus": "²H of atom 149", "is": "an H on metal", "neighbours_(and_how_many_O_each_metal_has)": "Zn at 1.66 Å (3 O), Zn at 1.78 Å (3 O), Zn at 2.01 Å (2 O); nearest O at 2.77 and 2.79 Å", "C_Q_MHz": {"r²SCAN": 0.053, "LAK": 0.055, "HSE06": 0.055}, "η": {"r²SCAN": 0.52, "LAK": 0.52, "HSE06": 0.53}}, {"nucleus": "¹⁷O of atom 123", "is": "the most changed O within 4 Å", "neighbours_(and_how_many_O_each_metal_has)": "Zn at 1.95 Å (4 O), Zn at 1.95 Å (4 O), Ga at 2.08 Å (4 O), Zn at 2.11 Å (5 O)", "from_the_defect_Å": 3.87, "in_the_perfect_film": "Ga at 1.92 Å (5 O), Zn at 1.95 Å (4 O), Zn at 2.02 Å (4 O), Zn at 2.15 Å (5 O)", "moved_from_there_Å": 1.22, "in_the_perfect_film_in_r²SCAN": {"C_Q_MHz": -2.31, "η": 0.12}, "C_Q_MHz": {"r²SCAN": 3.68, "LAK": 3.47, "HSE06": 3.87}, "η": {"r²SCAN": 0.37, "LAK": 0.4, "HSE06": 0.38}}, {"nucleus": "⁶⁷Zn of atom 31", "is": "the nearest metal to an H on metal", "neighbours": "O at 1.88, 1.96 and 2.02 Å; H at 1.66 Å; nearest metal Zn at 2.84 Å", "from_the_defect_Å": 1.66, "in_the_perfect_film": "O at 1.89, 1.95, 1.97 and 2.03 Å; nearest metal Zn at 2.82 Å", "moved_from_there_Å": 0.19, "in_the_perfect_film_in_r²SCAN": {"C_Q_MHz": -6.2, "η": 0.4}, "C_Q_MHz": {"r²SCAN": 14.6, "LAK": 14.8, "HSE06": 14.9}, "η": {"r²SCAN": 0.62, "LAK": 0.63, "HSE06": 0.64}}, {"nucleus": "⁶⁷Zn of atom 41", "is": "a metal with a share of the trapped electrons", "neighbours": "O at 1.95 and 2.11 Å; H at 2.01 Å; nearest metal Ga at 2.39 Å", "from_the_defect_Å": 1.44, "in_the_perfect_film": "O at 1.91, 1.91, 1.95 and 2.05 Å; nearest metal Ga at 2.68 Å", "moved_from_there_Å": 0.54, "s_electrons_gained_in_r²SCAN": 0.14, "in_the_perfect_film_in_r²SCAN": {"C_Q_MHz": 22.9, "η": 0.93}, "C_Q_MHz": {"r²SCAN": -37.5, "LAK": -38.3, "HSE06": -39.7}, "η": {"r²SCAN": 0.27, "LAK": 0.27, "HSE06": 0.25}}, {"nucleus": "⁷¹Ga of atom 7", "is": "a metal with a share of the trapped electrons", "neighbours": "O at 1.93, 1.99, 2.01 and 2.08 Å; nearest metal Zn at 2.39 Å", "from_the_defect_Å": 2.26, "in_the_perfect_film": "O at 1.87, 1.88, 1.92, 1.99 and 2.08 Å; nearest metal Zn at 2.75 Å", "moved_from_there_Å": 0.29, "s_electrons_gained_in_r²SCAN": 0.09, "in_the_perfect_film_in_r²SCAN": {"C_Q_MHz": 8.7, "η": 0.13}, "C_Q_MHz": {"r²SCAN": -21.0, "LAK": -22.2, "HSE06": -22.1}, "η": {"r²SCAN": 0.61, "LAK": 0.57, "HSE06": 0.59}}], "other_atoms_within_4_Å": {"columns": "the atom (and its neighbours), its distance from the defect in Å, C_Q in MHz in the perfect film in r²SCAN, the same here in r²SCAN, LAK and HSE06, and η here in r²SCAN", "rows": ["Zn 17 (3 O and 1 H, was 4 O) 1.78 15.7 18.9 18.9 19.1 0.74", "O 87 (GaZn2) 2.49 3.32 3.39 3.17 3.52 0.33", "O 116 (Zn4) 2.77 -3.89 -3.41 -3.20 -3.50 0.45", "O 135 (Zn4) 2.79 1.83 1.65 1.63 1.67 0.18", "O 101 (GaZn3) 2.80 -2.87 2.46 2.26 2.58 0.85", "O 136 (GaZn2) 2.87 4.41 4.48 4.13 4.67 0.93", "O 72 (GaZn2) 2.88 3.55 3.22 2.98 3.40 0.72", "O 91 (Ga2Zn2) 3.05 -2.75 2.81 2.71 2.93 0.82", "O 78 (Ga2Zn) 3.15 4.15 4.18 3.91 4.30 0.26", "O 137 (GaZn2) 3.18 5.25 5.52 5.24 5.66 0.47", "Zn 63 (4 O) 3.25 27.8 29.5 30.0 29.8 0.56", "O 97 (GaZn2) 3.28 5.26 5.39 5.02 5.56 0.77", "Zn 71 (4 O) 3.30 20.9 19.7 20.0 20.4 0.62", "Zn 70 (4 O) 3.32 27.5 20.0 20.3 20.1 0.69", "Zn 59 (4 O) 3.33 23.9 24.0 24.4 24.3 0.16", "Zn 23 (4 O) 3.52 12.7 11.9 12.2 12.3 0.74", "Ga 9 (4 O) 3.59 -6.8 5.9 5.8 6.2 0.34", "Ga 5 (4 O) 3.98 17.7 18.4 18.4 19.2 0.90", "Ga 4 (4 O) 3.99 28.4 29.2 29.2 30.2 0.46", "Zn 29 (4 O) 4.00 -24.9 -24.5 -24.8 -25.7 0.83", "Zn 37 (4 O) 4.00 29.3 27.0 27.6 27.6 0.44"]}, "run_times": ["r²SCAN ground state, with core levels and field gradients, in VASP, 2 runs (150 atoms): 291 to 415 s each on 16 vCPUs (AMD EPYC, Intel Xeon).", "LAK ground state, with core levels and field gradients, in VASP (150 atoms): 522 s on 16 vCPUs (Intel Xeon).", "HSE06 ground state, with core levels and field gradients, in VASP (150 atoms): 1,826 s on 16 vCPUs (AMD EPYC)."]}